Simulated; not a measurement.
{"formula": "LaCr2Si2C", "space_group": "P4/mmm", "property": "magnetic ordering temperature, exchange couplings and magnons", "method": {"name": "r²SCAN linear response, with a classical Monte Carlo", "program": "The DFT code and UppASD 6.0.2"}, "notes": ["The spins are turned slightly, with all the electrons free to relax, and the energy is mapped on E = −Σ J e·e over pairs of unit vectors, so a positive J favours parallel spins.", "The model leaves out anisotropy, which can hold a collinear order against a small gain.", "The Curie–Weiss temperature is much rougher than an ordering temperature, and can have the wrong sign where couplings compete.", "A coupling's neighbours are the number of such pairs that an atom of its first site has, on average.", "The remaining notes are on the crystal's structure and ground state.", "r²SCAN puts the magnetic metals Cr, Fe and Co too low in energy beside many of their compounds, so one that has been made can seem unstable, most of all where that element is among its competing phases.", "r²SCAN can give a metal moments that are too large, or that the real one lacks, and can choose the wrong order."], "caution": "Some of these results are doubtful; see the notes after them.", "values": {"neel_temperature_K": null, "mean_field_temperature_K": null, "curie_weiss_temperature_K": 336, "model_keeps_the_order": false, "magnon_bandwidth_meV": null, "mean_spins_with_what_they_induce_μB": {"Cr": 1.66}, "chief_couplings": [{"pair": "Cr–Cr", "distance_Å": 2.84, "neighbours": 4, "spins": "parallel", "J_meV": -1.5}, {"pair": "Cr–Cr", "distance_Å": 4.02, "neighbours": 4, "spins": "parallel", "J_meV": 10.1}, {"pair": "Cr–Cr", "distance_Å": 5.57, "neighbours": 2, "spins": "opposed", "J_meV": 7.3}, {"pair": "Cr–Cr", "distance_Å": 5.68, "neighbours": 4, "spins": "parallel", "J_meV": 13.6}, {"pair": "Cr–Cr", "distance_Å": 6.87, "neighbours": 4, "spins": "opposed", "J_meV": -5.4}, {"pair": "Cr–Cr", "distance_Å": 6.87, "neighbours": 4, "spins": "opposed", "J_meV": 4.4}, {"pair": "Cr–Cr", "distance_Å": 8.03, "neighbours": 2, "spins": "parallel", "J_meV": -1.3}, {"pair": "Cr–Cr", "distance_Å": 8.03, "neighbours": 2, "spins": "parallel", "J_meV": 0.1}, {"pair": "Cr–Cr", "distance_Å": 8.45, "neighbours": 16, "spins": "opposed", "J_meV": -1.2}]}, "structure": {"cell": {"a": 4.017, "c": 5.572}, "sites": [["La", "1a", 0, 0, 0], ["Cr", "2e", 0, 0.5, 0.5], ["Si", "2h", 0.5, 0.5, 0.2287], ["C", "1b", 0, 0, 0.5]], "relaxed_in": "r²SCAN", "starting_structure": "a calculated one from the Materials Project"}, "ground_state": {"method": "r²SCAN", "program": "dft", "energy_above_hull_meV_per_atom": 26, "magnetic_order": "antiferromagnetic"}, "notes_on_the_results": {"notes": ["In this calculation it is a metal. The moment on C (0.23 μB) counts as induced, and not as a spin. Induced moments are by Hirshfeld's partitioning.", "All of one atom's couplings add up to: Cr +101 meV. In such a sum each counts as positive where it favours this order. The model fades them out between 12 and 24 Å, and each sum is of the faded ones, though the chief couplings are given whole. In the model, parallel spins lie 7.1 meV per spin above this order, with the structure held.", "Cooled in UppASD, the model ends in a spiral or canted state, 17 meV per spin below this order. That gain is 24.7% of the cooled state's energy. In that state the Cr–Cr pairs at 5.57 Å that are opposed in this order have a mean cosine of +0.71, and the Cr–Cr pairs at 6.87 Å that are opposed in this order have a mean cosine of +0.71.", "In a classical Monte Carlo (UppASD) the cooled state orders at 427 K, against 518 K in mean field. Since that state isn't the collinear order that was calculated, neither of its temperatures is given as a value. Couplings from small turns may not hold so far from the calculated order, so they suggest only that turning some spins would lower it.", "The response is on a k-mesh of 486 points, with a smearing of 0.1 eV.", "A metal's distant couplings converge slowly. In our test on 142 metals of up to 16 atoms, by the force theorem, a k-mesh 1.5 times as fine, with the couplings faded out by 36 Å, changed the mean-field temperature by a median 1%. It changed those stiffnesses and magnon speeds that we would give as values by a median 3%, and one in ten by over 14%, and it reversed the order's stability against small turns in 9 of the metals."]}, "run_times": {"this_property": ["r²SCAN single point (12 atoms, 100 k-points, spin-polarised, light settings): 15 s on 4 vCPUs (AMD EPYC).", "r²SCAN single point with exchange couplings (12 atoms, 486 k-points, spin-polarised): 6.3 min on 8 vCPUs (AMD EPYC).", "UppASD, classical Heisenberg Monte Carlo temperature scan with the model's ground state (4 spins and 2,568 couplings per cell, supercells of some thousands of spins): 6.6 min on 4 vCPUs (AMD EPYC).", "Together these used 78 vCPU-minutes."]}}